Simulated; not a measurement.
{"formula": "PtTl2", "space_group": "I4/mcm", "property": "Bader charges", "method": {"name": "r²SCAN, with Bader's analysis of the density", "program": "our DFT code", "known_error": "In our tests on over 100 crystals, our DFT code's and VASP's mean charges of an element differed by 0.01 e in the median, and by about 0.3 e at most, in perchlorates, where our DFT code's match a calculation with all the electrons."}, "notes": ["A Bader charge is not an oxidation state: in a salt it's usually smaller, and in an alloy it also counts how the atoms share the space.", "Our own script averages the atoms' charges, and gives any maximum of the density on a bond between two like atoms of a non-metal or metalloid to those atoms.", "Electrons between the atoms, as in an electride, count as an atom's unless the density has a maximum there.", "The values leave out spin–orbit coupling.", "The remaining notes are on the crystal's structure and ground state.", "A real form can lie above another if it is made at high pressure or temperature. DFT can also misrank two forms, as r²SCAN puts rutile above anatase, and hcp Co above bcc."], "values": {"mean_charges_e": {"Pt": -0.6, "Tl": 0.3}, "mean_basin_volumes_Å3": {"Pt": 21.1, "Tl": 23.3}}, "structure": {"cell": {"a": 6.928, "c": 5.648}, "sites": [["Pt", "4a", 0, 0, 0.25], ["Tl", "8h", 0.1606, 0.6606, 0]], "relaxed_in": "r²SCAN", "starting_structure": "a measured one from the Crystallography Open Database"}, "ground_state": {"method": "r²SCAN", "program": "our DFT code", "energy_above_hull_meV_per_atom": 25, "magnetic_order": "none"}, "notes_on_the_results": {"notes": ["The remaining notes are on the crystal's structure and ground state.", "Another structure of this formula, one built by analogy with a form of PtIn₂, in space group Fm-3m, lies 21 meV per atom below the crystal."]}, "run_times": {"this_property": ["Our DFT code, r²SCAN single point with Bader charges (6 atoms, 9×9×9 k-mesh): 16 s on 4 vCPUs (AMD EPYC)."]}}